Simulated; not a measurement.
{"property": "core-level binding energies and their shifts (XPS)", "surface": "bare Co(0001)", "species": "RuCp2 (bis(cyclopentadienyl)ruthenium), adsorbed whole. Its Ru is bonded to 4 Co of the surface; 3 of its C are each bonded to 1 Co of the surface; 2 of its C are each bonded to 2 Co of the surface. Within the adsorbate 4 Ru–C bonds opened.", "structure_from": "r²SCAN+rVV10 in our DFT code relaxed it, after a search with a learned potential. It's the lowest structure found in which the adsorbate stays whole, but the search also met a lower product of a reaction. In that functional it lies at -1.17 eV from the clean slab and the free adsorbate.", "series": ["Core levels after adsorption of compounds of Ru on bare Co(0001), changing the ligands", "Core levels after adsorption of the compounds MCp2 on bare Co(0001), changing the central atom M", "Core levels after adsorption of RuCp2 on the close-packed faces of bare metals, changing the metal", "Core levels after adsorption of RuCp2 on the metals, nitrides and oxides that meet in selective deposition, changing the surface"], "slab": "The slab was cut from the bulk crystal, with 4 atomic layers. The lowest 2 are held at the bulk's places. Here its cell has 64 Co, Ru, 10 C and 10 H in all, on 0.84 nm², which makes 1.19 of the added species per nm².", "definition": "A binding energy is the energy that takes one electron out of that atom's core shell, with the other electrons relaxed and the nuclei held, as in the main line of an X-ray photoelectron spectrum (XPS). It counts from the Fermi level. For a shift from a gas, the clean face's work function is added. A shift is this line less the other, so that a positive one is a higher binding energy. Its initial-state part is the change in the depth of the shell's Kohn–Sham level without a hole, and its final-state part is the rest, which is negative where the hole is better screened. Satellites, multiplets and vibrations are left out.", "method": "Plane-wave PAW DFT in VASP 6.6.1, in r²SCAN, RPBE and PBEsol, all on that one structure, with a cutoff of 450 eV, real-space projectors, Gaussian smearing of 0.15 eV, a shifted 3×3 mesh, and the Coulomb kernel cut off across the vacuum. The PAW files are Co, Ru, C and H. Each energy is the difference of two self-consistent total energies, with and without the hole (ΔSCF). The hole is spherical and has no spin, and the rest of the core is frozen. The runs are spin-polarised, with a free moment. The electron goes to the Fermi level. Our own classical correction, for a charge and its mirror image with the calculated dipole, takes out the repulsion of the hole's periodic images. Charges are Bader's, from critic2, and count the hole's own. They're only a rough guide to a shift, since a hole makes its atom's basin swell, and the border between two atoms of one element moves easily. So a species' gain of Bader electrons overstates what the hole draws from the slab, most of all where its atom is bonded to the surface. A bond here is a distance within about 0.4 Å of the sum of two covalent radii.", "scale": "The calculation gives only differences, so each functional is made to match one measured line of each element, which no shift depends on: Ru 3d5/2 at 280 eV from the Fermi level in ruthenium (as given by the X-Ray Data Booklet); C 1s at 290.84 eV in CH4 gas (as given by Wang and Chong, 2025); Co 2p3/2 at 778.06 eV from the Fermi level in CoTe₂ (as given by Shelke et al., 2025).", "known_errors": "Our lab check was on faces of metals, clean and with atoms or small molecules. r²SCAN missed 19 measured shifts of the substrate's own top atoms by 0.07 eV on average, or 20% of their mean size (RPBE by 0.06 eV and PBEsol by 0.06 eV), and by 0.1 at most, and had the right sign in 15 of the 15 of 0.2 eV or more. It missed 34 binding energies by 0.20 eV on average, or 0.05% (RPBE by 0.26 eV and PBEsol by 0.27 eV), and by 0.7 at most. In a change of those from one species or surface to another it missed by 0.29 eV, or 23% of the changes' mean size. That met our own marks. It had no case like this one, with such a species on this sort of substrate, so these values' errors may be larger. A transition metal's own line in a compound is less sure: r²SCAN missed 6 measured shifts of Ti, Cr, Fe and Co between gases by 0.45 eV on average, or 18% (HSE06 by 0.30 eV). The scale of Ru and Co is set in a metallic crystal, and carries over to other materials less well. On such scales r²SCAN's binding energies of gases were off from measurements by -0.1 to +0.1 eV for Sn, -1.2 to -0.3 eV for Ti, -1.1 to -0.3 eV for Cr, +0.3 to +0.4 eV for Fe and +0.2 to +0.9 eV for Co (at most 0.3%), and no other element was tested. A distance between such a line and another element's has that error too, and shifts between like compounds should be surer. On the molecules by which we chose the PAW files, r²SCAN's shifts differed on average from those of all-electron PySCF, whose whole core relaxes, by 0.34 eV for Ru (5%; 3 molecules; 0.07 eV in the final-state part alone), 0.05 eV for C (1%; 10 molecules; 0.03 eV in the final-state part alone) and 0.04 eV for Co (5%; 2 molecules; 0.17 eV in the final-state part alone). In tests on Al, Cu or Ru, a line moved by 0.02 eV on average and 0.07 at most with the holes twice as far apart, at the same coverage (6 holes, in PBEsol); by 0.01 eV on average and 0.02 at most with a finer k-mesh (6 holes, in PBEsol); by 0.04 eV on average and 0.14 at most with a cutoff of 600 eV and exact projectors (6 holes, in r²SCAN). At the top of a tall species the holes' distance moved one by 0.11 eV. No thicker slab of a metal was tested. No shift of a surface species from a free molecule was checked against measurements, and such a one also has the error of the face's vacuum level. The lines are for this coverage, and include the field of the species in the other cells. In three PBEsol tests outside metals, a quarter of the coverage moved a line by 0.14 to 0.37 eV, or 14 to 27% of the species' change to the vacuum level. A line also depends on its structure: bonds 0.02 Å shorter moved one molecule's Hf 4f by 0.22 eV.", "doubts_on_the_structure": ["It counts as whole, but has 4 Ru–C bonds stretched by over 18%, and so has gone part of the way to a reaction."], "substrate": {"about": "Its own lines are of a hole in a supercell of 36 atoms of the bulk crystal, at the slab's calculated lattice. The scales' crystals have lattices of their own, so even a pure metal's line can differ a little from the one that sets its scale.", "binding_energy_eV": {"Co 2p3/2": {"r²SCAN": 778.42, "RPBE": 778.29, "PBEsol": 778.35}}, "clean_face's_work_function_eV": {"r²SCAN": 5.01, "RPBE": 4.78, "PBEsol": 5.1}, "work_function_with_the_species_in_r²SCAN_eV": 3.38}, "lines": [{"line": "Ru 3d5/2", "atom": "Ru1", "which_is": "Ru in RuCp2, bonded to 6 C, and to 4 Co of the surface", "atoms_like_it_with_itself": 1, "bond_lengths_ang": {"C": [2.22, 2.23, 2.26, 2.27, 2.28, 2.28], "surface Co": [2.38, 2.44, 2.5, 3.08]}, "height_over_the_clean_face's_outermost_heavy_atom_ang": 2.0, "doubt": "The atom has a moment, so its measured line is split by the hole's spin, and this is only about the mean of those parts.", "binding_energy_eV": {"r²SCAN": 279.66, "RPBE": 279.66, "PBEsol": 279.66}, "shifts": [{"from": "free RuCp2's Ru bonded to 10 C", "eV": {"r²SCAN": -1.1, "RPBE": -1.22, "PBEsol": -0.95}, "initial-state_part_in_r²SCAN_eV": 2.14, "final-state_part_in_r²SCAN_eV": -3.24}], "in_r²SCAN": {"bader_charge_without_and_with_the_hole_e": [0.28, -0.03], "species'_gain_of_bader_electrons_with_the_hole": 1.14, "moment_without_and_with_the_hole_muB": [0.37, 0.35], "correction_for_the_hole's_images_already_included_eV": 0.0}}, {"line": "C 1s", "atom": "C2", "which_is": "C in RuCp2, bonded to H and 2 C, and to Co of the surface", "atoms_like_it_with_itself": 2, "bond_lengths_ang": {"H": [1.08], "C": [1.42, 1.49], "surface Co": [2.09]}, "height_over_the_clean_face's_outermost_heavy_atom_ang": 2.2, "binding_energy_eV": {"r²SCAN": 283.84, "RPBE": 283.87, "PBEsol": 283.98}, "shifts": [{"from": "free RuCp2's C bonded to H, 2 C and Ru", "eV": {"r²SCAN": -1.23, "RPBE": -1.37, "PBEsol": -1.14}, "initial-state_part_in_r²SCAN_eV": 1.55, "final-state_part_in_r²SCAN_eV": -2.78}], "in_r²SCAN": {"bader_charge_without_and_with_the_hole_e": [-0.11, -1.2], "species'_gain_of_bader_electrons_with_the_hole": 0.92, "range_of_the_like_atoms'_initial-state_shifts_from_this_one_eV": [0.0, 0.32], "correction_for_the_hole's_images_already_included_eV": 0.0}}, {"line": "C 1s", "atom": "C3", "which_is": "C in RuCp2, bonded to H and 2 C, and to 2 Co of the surface", "atoms_like_it_with_itself": 2, "bond_lengths_ang": {"H": [1.09], "C": [1.46, 1.53], "surface Co": [2.06, 2.33]}, "height_over_the_clean_face's_outermost_heavy_atom_ang": 1.9, "binding_energy_eV": {"r²SCAN": 284.26, "RPBE": 284.3, "PBEsol": 284.42}, "shifts": [{"from": "free RuCp2's C bonded to H, 2 C and Ru", "eV": {"r²SCAN": -0.81, "RPBE": -0.93, "PBEsol": -0.69}, "initial-state_part_in_r²SCAN_eV": 1.9, "final-state_part_in_r²SCAN_eV": -2.71}], "in_r²SCAN": {"bader_charge_without_and_with_the_hole_e": [-0.24, -1.12], "species'_gain_of_bader_electrons_with_the_hole": 0.88, "correction_for_the_hole's_images_already_included_eV": 0.0}}, {"line": "C 1s", "atom": "C4", "which_is": "C in RuCp2, bonded to H, 2 C and Ru, and to Co of the surface", "atoms_like_it_with_itself": 1, "bond_lengths_ang": {"H": [1.1], "C": [1.49, 1.53], "Ru": [2.22], "surface Co": [2.21]}, "height_over_the_clean_face's_outermost_heavy_atom_ang": 2.4, "binding_energy_eV": {"r²SCAN": 284.15, "RPBE": 284.21, "PBEsol": 284.33}, "shifts": [{"from": "free RuCp2's C bonded to H, 2 C and Ru", "eV": {"r²SCAN": -0.92, "RPBE": -1.03, "PBEsol": -0.78}, "initial-state_part_in_r²SCAN_eV": 1.62, "final-state_part_in_r²SCAN_eV": -2.54}], "in_r²SCAN": {"bader_charge_without_and_with_the_hole_e": [-0.23, -1.09], "species'_gain_of_bader_electrons_with_the_hole": 0.9, "correction_for_the_hole's_images_already_included_eV": -0.01}}, {"line": "C 1s", "atom": "C5", "which_is": "C in RuCp2, bonded to H, 2 C and Ru", "atoms_like_it_with_itself": 5, "bond_lengths_ang": {"H": [1.08], "C": [1.43, 1.43], "Ru": [2.23]}, "height_over_the_clean_face's_outermost_heavy_atom_ang": 3.3, "binding_energy_eV": {"r²SCAN": 284.66, "RPBE": 284.67, "PBEsol": 284.74}, "shifts": [{"from": "free RuCp2's C bonded to H, 2 C and Ru", "eV": {"r²SCAN": -0.41, "RPBE": -0.57, "PBEsol": -0.38}, "initial-state_part_in_r²SCAN_eV": 1.95, "final-state_part_in_r²SCAN_eV": -2.36}], "in_r²SCAN": {"bader_charge_without_and_with_the_hole_e": [-0.14, -1.25], "species'_gain_of_bader_electrons_with_the_hole": 0.86, "range_of_the_like_atoms'_initial-state_shifts_from_this_one_eV": [-0.08, 0.02], "correction_for_the_hole's_images_already_included_eV": -0.02}}, {"line": "Co 2p3/2", "atom": "Co6", "which_is": "surface Co bonded to 9 Co, and to 2 C and Ru of the species", "atoms_like_it_with_itself": 1, "bond_lengths_ang": {"Co": "2.44 to 2.62", "species C": [2.21, 2.33], "species Ru": [2.5]}, "height_over_the_clean_face's_outermost_heavy_atom_ang": 0.3, "doubt": "The atom has a moment, so its measured line is split by the hole's spin, and this is only about the mean of those parts.", "binding_energy_eV": {"r²SCAN": 778.39, "RPBE": 778.23, "PBEsol": 778.28}, "shifts": [{"from": "the substrate's own line", "eV": {"r²SCAN": -0.03, "RPBE": -0.07, "PBEsol": -0.07}, "initial-state_part_in_r²SCAN_eV": 0.03, "final-state_part_in_r²SCAN_eV": -0.06}], "in_r²SCAN": {"bader_charge_without_and_with_the_hole_e": [0.17, 0.04], "moment_without_and_with_the_hole_muB": [1.84, 0.43], "correction_for_the_hole's_images_already_included_eV": 0.0}}, {"line": "Co 2p3/2", "atom": "Co7", "which_is": "surface Co bonded to 9 Co, and to 2 C of the species", "atoms_like_it_with_itself": 2, "bond_lengths_ang": {"Co": "2.40 to 2.62", "species C": [2.09, 2.25]}, "height_over_the_clean_face's_outermost_heavy_atom_ang": 0.2, "doubt": "The atom has a moment, so its measured line is split by the hole's spin, and this is only about the mean of those parts.", "binding_energy_eV": {"r²SCAN": 778.28, "RPBE": 778.15, "PBEsol": 778.2}, "shifts": [{"from": "the substrate's own line", "eV": {"r²SCAN": -0.14, "RPBE": -0.14, "PBEsol": -0.15}, "initial-state_part_in_r²SCAN_eV": -0.2, "final-state_part_in_r²SCAN_eV": 0.06}], "in_r²SCAN": {"bader_charge_without_and_with_the_hole_e": [0.12, 0.01], "moment_without_and_with_the_hole_muB": [1.62, 0.37], "correction_for_the_hole's_images_already_included_eV": 0.0}}, {"line": "Co 2p3/2", "atom": "Co8", "which_is": "surface Co bonded to 9 Co, and to C of the species", "atoms_like_it_with_itself": 1, "bond_lengths_ang": {"Co": "2.39 to 2.51", "species C": [2.29]}, "height_over_the_clean_face's_outermost_heavy_atom_ang": 0.0, "doubt": "The atom has a moment, so its measured line is split by the hole's spin, and this is only about the mean of those parts.", "binding_energy_eV": {"r²SCAN": 778.3, "RPBE": 778.09, "PBEsol": 778.15}, "shifts": [{"from": "the substrate's own line", "eV": {"r²SCAN": -0.11, "RPBE": -0.2, "PBEsol": -0.2}, "initial-state_part_in_r²SCAN_eV": -0.08, "final-state_part_in_r²SCAN_eV": -0.03}], "in_r²SCAN": {"bader_charge_without_and_with_the_hole_e": [0.09, -0.02], "moment_without_and_with_the_hole_muB": [1.83, 0.46], "correction_for_the_hole's_images_already_included_eV": 0.0}}, {"line": "Co 2p3/2", "atom": "Co9", "which_is": "surface Co bonded to 9 Co, and to Ru of the species", "atoms_like_it_with_itself": 3, "bond_lengths_ang": {"Co": "2.41 to 2.61", "species Ru": [2.44]}, "height_over_the_clean_face's_outermost_heavy_atom_ang": 0.0, "doubt": "The atom has a moment, so its measured line is split by the hole's spin, and this is only about the mean of those parts.", "binding_energy_eV": {"r²SCAN": 778.43, "RPBE": 778.25, "PBEsol": 778.3}, "shifts": [{"from": "the substrate's own line", "eV": {"r²SCAN": 0.02, "RPBE": -0.04, "PBEsol": -0.05}, "initial-state_part_in_r²SCAN_eV": 0.06, "final-state_part_in_r²SCAN_eV": -0.04}], "in_r²SCAN": {"bader_charge_without_and_with_the_hole_e": [0.0, -0.11], "moment_without_and_with_the_hole_muB": [1.81, 0.45], "range_of_the_like_atoms'_initial-state_shifts_from_this_one_eV": [-0.18, 0.01], "correction_for_the_hole's_images_already_included_eV": 0.0}}], "agreement_of_the_functionals": {"shifts_whose_sign_they_agree_on": 7, "shifts_whose_sign_they_disagree_on": 0, "other_shifts_within_0.1_eV_of_zero_in_one_or_more": 2, "their_mean_span": "0.15 eV, or 29% of the shifts' mean size"}, "clean_face's_top_atoms'_binding_energies_in_r²SCAN_eV": ["Co bonded to 9 Co, 0.0 Å deep: 778.28", "Co bonded to 12 Co, 1.9 Å deep: 778.47"], "structure": {"about": "In Å, with z along the outward normal. The atoms with lines are numbered, and the rest of the species and the slab's nearest atoms follow.", "cell_ang": [[9.853, 0.0, 0.0], [-4.927, 8.533, 0.0], [0.0, 0.0, 21.0]], "atoms": ["Ru1 0.00 0.00 0.00", "C2 -0.36 -2.98 0.21", "C3 -2.62 -2.34 -0.11", "C4 -1.26 -1.80 0.34", "C5 0.39 1.80 1.25", "Co6 -1.57 -0.98 -1.69", "Co7 -0.24 -3.20 -1.86", "Co8 -1.56 -5.25 -1.99", "Co9 0.94 -1.07 -1.98", "C -1.11 -4.16 -0.02", "C -2.54 -3.80 -0.11", "H 0.63 -2.99 0.66", "H -0.76 -5.14 0.29", "H -3.30 -4.41 0.35", "H -3.50 -1.86 0.33", "H -1.42 -1.46 1.37", "C 1.82 -0.01 1.36", "C 0.69 -0.29 2.16", "C -0.21 0.81 2.10", "C 1.66 1.31 0.83", "H 2.68 -0.65 1.20", "H 0.51 -1.22 2.68", "H -1.17 0.89 2.58", "H -0.05 2.76 1.01", "H 2.40 1.84 0.24", "Co -2.85 -3.11 -2.00", "Co 2.09 1.12 -1.97", "Co -0.36 1.20 -2.03", "Co -0.34 -4.56 -3.92", "Co 2.16 -3.16 -2.04", "Co -1.58 -6.69 -3.92", "Co 0.87 -2.44 -3.96", "Co 2.12 -0.28 -3.94", "Co -2.79 -4.55 -3.95", "Co -0.35 -0.31 -3.88", "Co 3.37 -1.01 -2.03", "Co -2.77 1.11 -2.01", "Co 0.94 -5.32 -2.05", "Co -4.04 -5.25 -2.05", "Co -4.03 -1.02 -2.01", "Co -0.33 -7.42 -2.03", "Co -1.54 -2.42 -3.85", "Co -2.78 -0.31 -3.91", "Co 4.56 -3.14 -2.06", "Co 3.35 -2.42 -3.96", "Co 2.12 -4.56 -3.96", "Co 3.36 -5.27 -2.04", "Co 0.89 -6.71 -3.96", "Co 0.90 1.84 -3.96"]}, "run_times": ["the ground state of a slab in VASP, in PBEsol and then RPBE and then r²SCAN (85 atoms): 8,093 s on 16 vCPUs (Intel Xeon).", "a core hole of a slab in VASP, in PBEsol and then RPBE and then r²SCAN, 9 runs (85 atoms): 3,496 to 8,068 s each on 16 vCPUs (AMD EPYC, Intel Xeon)."]}